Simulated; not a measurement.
{"formula": "TaRu3", "space_group": "P-6m2", "property": "phonon-limited electrical resistivity", "method": {"name": "Harmonic phonons and their coupling to the electrons by linear response in PBEsol, with spin–orbit coupling, and then the Boltzmann equation, whose result our own script scales to the converged plasma energy", "program": "dft", "known_error": "In our tests on 16 heavy metals it gave 0.6 to 1.3 times the measured resistivities, and typically 0.85 times."}, "notes": ["The resistivity is the ordered model's. Scattering by disorder is left out, and can far outweigh the phonons', so the disordered alloy's may be many times higher.", "The mesh of phonons stands for a supercell 14 Å wide. The electrons' smearing of 0.4 eV, with which the phonons were calculated, can hide a weak charge-density wave.", "The resistivity that is given without an axis is the inverse of the conductivity's mean over directions, the mean free path is a mean too, and the plasma energy a root mean square.", "In our tests on 19 superconductors, which were without spin–orbit coupling, λ in PBEsol missed the value inferred from experiment by a factor of 1.4 on average.", "It's in PBEsol since the DFT code's linear response in r²SCAN doesn't take spin–orbit coupling."], "caution": "Some of these results are doubtful; see the notes after them.", "structure": {"cell": {"a": 2.754, "c": 8.909}, "sites": [["Ta", "1a", 0, 0, 0], ["Ru", "1b", 0, 0, 0.5], ["Ru", "2h", "1/3", "2/3", 0.2661]], "relaxed_in": "r²SCAN", "starting_structure": "an ordered model of a disordered alloy, made by putting other elements into a structure from the Materials Project or the Crystallography Open Database and relaxing it with the learned potential PET-OMat"}, "values": {"resistivity_300K_microohm_cm": 20, "resistivity_by_axis_300K_microohm_cm": {"a": 16, "c": 44}, "resistivity_rise_300K_percent_per_K": 0.36, "resistivity_77K_microohm_cm": 3.1, "resistivity_of_8nm_wire_along_best_of_three_axes_300K_microohm_cm": 22, "current_weighted_mean_free_path_300K_nm": 4.3, "drude_lifetime_300K_fs": 6.6, "electronic_thermal_conductivity_by_wiedemann_franz_300K_W_per_m_K": 36, "plasma_energy_eV": 6.0, "plasma_energy_by_axis_eV": {"a": 6.8, "c": 4.2}, "root_mean_square_fermi_speed_1e6_m_per_s": 0.48, "states_of_both_spins_at_fermi_level_per_eV_per_atom": 0.87, "electron_phonon_coupling_lambda": 0.68, "transport_electron_phonon_coupling": 0.65, "phonon_energy_below_which_half_of_the_transport_coupling_lies_meV": 19, "phonon_energy_below_which_half_of_the_resistivity_at_77K_lies_meV": 16}, "ground_state": {"method": "r²SCAN", "program": "dft", "energy_above_hull_meV_per_atom": 311, "magnetic_order": "none"}, "notes_on_the_results": {"notes": ["The values aren't for the structure given, but for the one to which it relaxes again in PBEsol without spin–orbit coupling, where its volume is 1.4% smaller.", "The density of states is averaged over much less than 0.1 eV, and a mean over that range differs from it.", "In μΩ cm, the resistivity is 1207 times the transport coupling, λ_tr, over the square of the plasma energy in eV, times 0.96 for how fully 300 K excites the phonons, and times 0.99 for the rest: the current favours the states that scatter least, and the bands change within kT of the Fermi level. The rise with temperature and the value at 77 K are by Ziman's formula, which at 77 K lay 10 to 80% above the full Boltzmann equation in our tests.", "The wire is a square one along a, the best of three directions at right angles, whose walls scatter every electron diffusely. Wires in other directions may differ: in our two tests on cubic metals, they gave up to 7% more in NiAl, and about twice as much in ReO₃.", "The mean free path isn't scaled to the converged plasma energy, and its convergence with the mesh for the Fermi surface wasn't checked. With an eighth of the points on the mesh for the Fermi surface, the resistivity comes out 1% higher, and changes by up to 3% along single directions, and the wire's differs by 2%. The full mesh's density of states is within 3% of the converged one. The phonons' own mesh wasn't refined. The phonons were calculated directly at only some of the wavevectors that would double the primitive cell, so an instability there could be missed. They are only interpolated at q = (0.5, 0, 0) and q = (0.5, 0, 0.5) in the reciprocal axes of the cell that is given.", "The remaining notes are on the crystal's structure and ground state.", "Another structure of this formula, one from the Materials Project in space group Pm-3m, lies 246 meV per atom below the crystal."]}, "run_times": {"this_property": ["PBEsol single point (4 atoms, 192 k-points): 5 s on 4 vCPUs (AMD EPYC).", "PBEsol relaxation, 2 runs (4 atoms): 10 s (980 k-points, 6 steps) and 21 s (4,608 k-points, 5 steps) on 4 vCPUs (AMD EPYC).", "PBEsol+SOC DFPT electron–phonon coupling with its ground state, Boltzmann resistivity and Eliashberg equations (4 atoms, 400 k-points, 50-point q-mesh, 10,800-point fine k- and q-mesh): 75 min on 60 vCPUs (Intel Xeon).", "Together these used 75 vCPU-hours."]}}